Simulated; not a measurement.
{"formula": "BaSrFe4O8", "space_group": "P-31m", "property": "quasiparticle band gap", "method": {"name": "G₀W₀ from r²SCAN, without phonons or spin–orbit coupling, but for the values that name the coupling", "program": "VASP 6.6.1", "known_error": "In our tests on 16 magnetic insulators of 3d metals, G₀W₀ from r²SCAN missed the measured gap, mostly an optical one, by 0.35 eV on average and by 1.1 at worst, and was usually too narrow."}, "notes": ["The d orbitals of Fe are filled as in the ground state, but neither r²SCAN nor G₀W₀ has a U.", "Excitations within a partly filled d shell can absorb light far below this gap.", "VASP gives the quasiparticle levels, in the ground state's magnetic order, and our own scripts extrapolate them in k-points and basis and interpolate them between k-points.", "The remaining notes are on the crystal's structure and ground state.", "r²SCAN+U can choose the wrong magnetic order, or give one to a crystal that really has none."], "caution": "Some of these results are doubtful; see the notes after them.", "structure": {"cell": {"a": 5.457, "c": 8.084}, "sites": [["Ba", "1a", 0, 0, 0], ["Sr", "1b", 0, 0, 0.5], ["Fe", "4h", "1/3", "2/3", 0.2283], ["O", "2c", "1/3", "2/3", 0], ["O", "6k", 0.3389, 0, 0.2902]], "relaxed_in": "r²SCAN+U (U = 2.5 eV on Fe)", "starting_structure": "a measured one from the Crystallography Open Database"}, "values": {"band_gap_eV": 4.22, "gap_type": "indirect, but nearly direct", "valence_top_at": "M", "conduction_bottom_at": "L", "least_direct_gap_eV": 4.23, "least_direct_gap_at": "M", "numerical_error_eV": 0.08, "band_gap_with_spin_orbit_eV": 4.21, "band_gap_in_r²SCAN_eV": 2.79, "quasiparticle_weight_at_valence_top": 0.69, "quasiparticle_weight_at_conduction_bottom": 0.65}, "ground_state": {"method": "r²SCAN+U", "program": "our DFT code", "energy_above_hull_meV_per_atom": 0, "band_gap_eV": 3.66, "magnetic_order": "antiferromagnetic"}, "notes_on_the_results": {"notes": ["Other k-points, in another valley or along a flat band, lie so near an edge in energy that whether the gap is direct is too close to tell.", "By their charge within the atoms' spheres, the states at the top are 48% O p and 34% Fe d, and those at the bottom 79% Fe d. In these runs r²SCAN's own gap is 2.79 eV. The electrons' permittivity ε∞, in the RPA on r²SCAN's orbitals, is 4.3 on the finest mesh. The quasiparticles' weights Z are 0.69 at the top and 0.65 at the bottom.", "Convergence: meshes of 4 and 8 k-points, with the screening and the empty bands cut off at 100 eV, put the two edge states 4.60 eV apart. Extrapolating the mesh changes that by +0.01 eV, and extrapolating the basis by −0.39 eV. These steps are numerical, and only their sum is G₀W₀'s gap. The basis's effect was found on a coarse mesh, with cutoffs of up to 380 eV, and carried to these states by a fit on their orbitals. The gap's numerical error is about ±0.08 eV, mostly from the basis.", "With spin–orbit coupling and the spins along c, the gap is 4.21 eV. The shifts are those of like states in PBEsol+U, at the edges' k-points and others near them in energy. They are found in a fixed potential, so any reordering of the d orbitals is left out. Self-consistent r²SCAN+U was tried first, but didn't finish, or didn't reach this state or find its like levels.", "The remaining notes are on the crystal's structure and ground state.", "Learned potentials relaxed some other structures of this formula and put them higher, and DFT didn't calculate them, so one may still be lower."]}, "run_times": {"this_property": ["VASP, G₀W₀@r²SCAN quasiparticle energies with ground states in r²SCAN+U and r²SCAN, 2 runs (14 atoms, 544 bands, 100 eV screening cutoff, spin-polarised): 4.7 min (4 k-points) and 6.7 min (2×2×2 k-mesh) on 16 vCPUs (AMD EPYC).", "VASP, G₀W₀@r²SCAN quasiparticle energies with ground states in r²SCAN+U and r²SCAN, 2 runs (14 atoms, 4 k-points, spin-polarised): 20 min (2,048 bands, 260 eV screening cutoff) and 95 min (3,584 bands, 380 eV screening cutoff) on 32 vCPUs.", "VASP, r²SCAN+U band energies with and without spin–orbit coupling, including ground states in r²SCAN+U and r²SCAN, with its SCF unconverged (14 atoms, 4 k-points, spin-polarised): 24 min on 16 vCPUs (AMD EPYC).", "VASP, PBEsol+U band energies with and without spin–orbit coupling, including ground states in r²SCAN+U, r²SCAN and PBEsol+U (14 atoms, 4 k-points, spin-polarised): 3.6 min on 16 vCPUs (AMD EPYC).", "Together these used 72 vCPU-hours."]}}